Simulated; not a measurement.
{"material": "amorphous Sb₃₅Ge₁₇Se₄₈", "nominal_atomic_percent": {"Ge": 17.0, "Sb": 35.0, "Se": 48.0}, "how_its_cells_were_made": "A learned potential (a NEP) cooled 6 melts of about 100 atoms (starting temperature 1200 K) at 0.7 K/ps, under 0.3 GPa, and another, PET-MAD, annealed them. VASP, in r²SCAN+rVV10 without spin, then relaxed each glass's atoms and volume at 0 K. The melts were cooled under a load, which was chosen to bring six trial glasses near their measured densities. So fast a quench leaves more disorder than a real glass has, and the composition may really crystallise or unmix.", "cell": "Number 3 of 6. One cell's values scatter about the glass's.", "atoms_in_the_cell": {"Ge": 17, "Sb": 34, "Se": 47}, "structure": {"method": "A learned potential's quench, last relaxed in r²SCAN+rVV10 by our DFT code.", "cubic_cell_side_angstrom": 14.286, "positions_angstrom": {"Ge": [[3.67, 2.5, 3.14], [0.99, 3.8, 6.25], [8.52, 7.11, 3.29], [1.79, 3.04, 11.25], [9.66, 11.0, 10.67], [7.03, 7.2, 7.12], [0.61, 4.03, 13.23], [12.27, 13.44, 12.09], [2.98, 10.8, 3.97], [8.27, 8.48, 0.19], [7.68, 13.64, 12.83], [0.4, 5.24, 2.91], [4.89, 13.27, 1.33], [9.04, 2.16, 2.12], [2.29, 8.83, 9.77], [13.19, 9.9, 9.27], [10.91, 13.45, 4.25]], "Sb": [[1.82, 0.32, 5.75], [10.38, 4.3, 5.23], [13.63, 6.49, 10.51], [6.98, 11.78, 3.9], [1.88, 5.68, 0.73], [8.58, 8.51, 10.59], [5.56, 9.23, 11.69], [9.3, 12.4, 0.29], [11.52, 6.79, 1.65], [5.56, 10.68, 9.15], [14.1, 11.4, 5.46], [7.15, 4.28, 0.2], [3.44, 4.72, 7.1], [2.04, 6.79, 11.51], [6.31, 0.86, 5.9], [3.91, 1.63, 7.24], [0.1, 7.21, 4.78], [4.36, 2.39, 11.7], [10.27, 2.53, 12.34], [11.5, 2.96, 8.81], [1.56, 0.29, 13.2], [7.16, 3.83, 8.36], [9.7, 6.89, 6.53], [10.53, 6.83, 9.27], [0.46, 9.56, 1.07], [4.54, 0.35, 9.68], [4.51, 6.53, 3.89], [7.11, 5.79, 12.05], [10.84, 12.21, 8.51], [12.95, 14.01, 1.61], [3.38, 10.97, 12.74], [7.25, 0.97, 8.69], [9.28, 4.44, 10.25], [5.17, 4.7, 10.25]], "Se": [[2.99, 0.28, 1.68], [13.61, 7.41, 0.14], [12.76, 4.84, 12.37], [11.5, 9.83, 7.59], [2.99, 7.16, 5.86], [4.49, 11.0, 1.93], [10.88, 0.28, 14.27], [4.42, 8.32, 8.83], [0.66, 8.9, 8.01], [11.66, 11.91, 2.58], [13.42, 5.25, 6.46], [6.58, 8.03, 4.74], [2.3, 8.77, 13.58], [5.35, 12.69, 5.71], [11.23, 1.39, 3.39], [1.21, 3.14, 3.84], [10.66, 0.89, 10.11], [12.89, 8.97, 11.38], [12.52, 4.49, 2.3], [0.24, 1.8, 7.25], [14.15, 12.61, 13.73], [6.98, 10.29, 13.72], [6.97, 13.9, 2.33], [9.74, 4.08, 0.44], [1.99, 8.63, 2.91], [0.47, 1.08, 10.88], [3.87, 4.05, 1.24], [1.6, 12.41, 7.08], [7.75, 1.72, 12.5], [6.89, 6.76, 1.3], [13.21, 12.28, 9.65], [7.85, 12.61, 10.66], [12.63, 13.54, 5.89], [9.19, 9.32, 2.2], [1.05, 12.27, 3.33], [5.06, 4.27, 5.07], [10.9, 11.27, 12.75], [7.69, 9.61, 8.01], [8.96, 12.85, 5.4], [12.19, 8.21, 3.69], [9.86, 7.69, 12.95], [2.19, 11.11, 10.43], [0.21, 2.08, 0.31], [5.32, 13.44, 13.23], [8.23, 3.72, 3.88], [9.99, 2.27, 6.82], [1.42, 4.65, 9.54]]}}, "density": {"method": "The volume that VASP's r²SCAN+rVV10 gave after the learned potential's quench.", "known_error": "It was about 4% under the measured density in 32 chalcogenide glasses and films.", "g_per_cm3": 5.18}, "thermal_conductivity": {"method": "Calculated by the harmonic theory of Allen and Feldman, in r²SCAN+rVV10 without spin, by our plane-wave PAW DFT code. That relaxed the cell's atoms again at its volume, to 0.003 eV/Å, and found its force constants by perturbation theory, at 300 eV and Γ. They were interpolated to 4×4×4 wavevectors. The long-ranged forces of the Born charges are left out in this cell, where the filled and empty levels at that k-point, which may be a defect's, lie within 0.5 eV, and the levels there are smeared by 0.05 eV. A mode's diffusivity sums its couplings to the others by the heat flux, and we gave that sum's delta function a Gaussian's standard deviation of 0.36 meV, which is four spacings of the lower half of the modes. The modes have Bose–Einstein statistics, and the structure is frozen at every temperature. Anharmonicity, the long free paths of sound waves, any electrons' heat and a film's interfaces are left out.", "known_error": "It usually reads low, and it failed its check on changes. For about 35 chalcogenide glasses and films at room temperature, it gave a median of about 0.75 of the measured value, and 0.6 to 1.15 for eight in ten. Most bulk selenides read about 0.7, as did Ge₂Sb₂Te₅, the best-measured film, while one laboratory's films and two Te-rich glasses mostly read high. It followed the changes among bulk Ge–Ga–Se glasses, but among like tellurides it did worse than assuming none. Other temperatures are unchecked, and many such glasses soften or crystallise below 600 K.", "cautions": ["Some of these results are doubtful; see the notes after them."], "at_300_k_w_per_m_k": 0.154, "along_x_y_and_z_at_300_k_w_per_m_k": [0.16, 0.15, 0.15], "by_temperature_w_per_m_k": {"100 K": 0.141, "150 K": 0.148, "200 K": 0.151, "250 K": 0.153, "300 K": 0.154, "400 K": 0.154, "500 K": 0.155, "600 K": 0.155}, "notes_on_the_results": {"cautions": ["In this cell, some interpolated modes away from Γ are imaginary, and are left out."]}}, "run_times": ["r²SCAN+rVV10 relaxation, perturbation theory and Allen–Feldman sums in our DFT code (98 atoms): 869 s on 16 vCPUs (AMD EPYC)."]}